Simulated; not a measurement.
{"formula": "SrBiO2(NO3)", "space_group": "Cm", "property": "Seebeck coefficient against doping and temperature", "of": {"carriers": "holes"}, "method": {"name": "Boltzmann equation at a constant relaxation time, on r²SCAN's bands with spin–orbit coupling", "program": "The DFT code and BoltzTraP2 26.3.1", "known_error": "In our only tests with gaps over 1 eV in r²SCAN, on three oxides and TiCoSb, whose gaps reach 2.2 eV, it fell short of all 14 measured coefficients, typically by a third."}, "notes": ["BoltzTraP2 interpolated the bands from 129 k-points that symmetry leaves distinct, and misses further points near the edges by about 1 meV.", "Each mass is that of one parabolic band with as many holes and the same conductivity or Seebeck coefficient.", "The values without an axis are for grains of all orientations side by side. In so low a symmetry the axes are the conductivity's principal ones, which are found anew at each doping and temperature.", "While one sign of carrier conducts, the coefficient depends on how the relaxation time changes with energy, and not on its length. The second set of values has scattering in proportion to the density of states, which in doped crystals missed measurements by more, nearly always falling short, and sometimes had the wrong sign.", "The highest power factor is sought among the dopings of 10¹⁷ to 10²¹ per cm³ that give the coefficient the carriers' own sign, and leave the Fermi level within 0.5 eV of the gap.", "Doping only moves the Fermi level in the static crystal's bands, which is crude at 10²¹ per cm³. Phonon drag and polarons are left out, and whether the crystal can be so doped or so heated isn't calculated."], "caution": "The crystal's structure or ground state is in some doubt; see the notes after the results.", "values": {"net_doping_per_cm3": [1e+18, 1e+19, 1e+20, 1e+21], "seebeck_coefficient_microvolt_per_K": {"300 K": [604, 406, 215, 69], "600 K": [692, 494, 298, 120], "900 K": [737, 539, 342, 152]}, "seebeck_coefficient_with_scattering_by_density_of_states_microvolt_per_K": {"300 K": [552, 355, 168, 37], "600 K": [640, 442, 248, 85], "900 K": [694, 496, 300, 124]}, "seebeck_coefficient_by_axis_microvolt_per_K": {"best conducting": {"300 K": [600, 402, 211, 66], "600 K": [681, 483, 287, 155], "900 K": [776, 578, 381, 189]}, "second": {"300 K": [592, 394, 201, 91], "600 K": [728, 530, 334, 101], "900 K": [717, 518, 320, 122]}, "third": {"300 K": [626, 428, 237, 42], "600 K": [664, 466, 269, 86], "900 K": [702, 504, 306, 114]}}, "conductivity_over_relaxation_time_1e18_per_ohm_m_s": {"300 K": [0.012, 0.12, 1.1, 9.8], "600 K": [0.01, 0.1, 1.0, 9.1], "900 K": [0.0093, 0.093, 0.92, 8.3]}, "conductivity_over_relaxation_time_by_axis_1e18_per_ohm_m_s": {"best conducting": {"300 K": [0.014, 0.14, 1.4, 11], "600 K": [0.012, 0.12, 1.2, 11], "900 K": [0.011, 0.11, 1.1, 12]}, "second": {"300 K": [0.011, 0.11, 1.1, 11], "600 K": [0.01, 0.1, 1.0, 9.8], "900 K": [0.01, 0.1, 0.98, 8.2]}, "third": {"300 K": [0.0091, 0.091, 0.94, 7.3], "600 K": [0.0088, 0.087, 0.84, 6.1], "900 K": [0.0067, 0.067, 0.65, 5.1]}}, "fermi_level_below_the_valence_band_top_eV": {"300 K": [-0.12, -0.06, 0.01, 0.14], "600 K": [-0.29, -0.17, -0.05, 0.12], "900 K": [-0.49, -0.31, -0.13, 0.09]}, "conductivity_mass_in_electron_masses": {"300 K": [2.4, 2.4, 2.5, 2.9], "600 K": [2.7, 2.7, 2.7, 3.1], "900 K": [3.0, 3.0, 3.1, 3.4]}, "seebeck_mass_in_electron_masses": {"300 K": [2.4, 2.4, 2.4, 2.4], "600 K": [2.3, 2.3, 2.3, 2.3], "900 K": [2.2, 2.2, 2.2, 2.1]}, "highest_power_factor_over_relaxation_time_1e10_W_per_m_K2_s": {"300 K": 6.0, "600 K": 14, "900 K": 20}, "doping_at_that_power_factor_per_cm3": {"300 K": 3e+20, "600 K": 6e+20, "900 K": 8e+20}, "seebeck_coefficient_at_that_power_factor_microvolt_per_K": {"300 K": 139, "600 K": 158, "900 K": 173}, "gap_of_these_bands_eV": 2.39}, "structure": {"cell": {"a": 5.688, "b": 14.469, "c": 5.83, "beta": 89.49}, "sites": [["Sr", "4b", 0, 0.1569, 0], ["Bi", "4b", -0.0013, 0.3187, 0.5029], ["N", "2a", 0.4791, 0, 0.9708], ["N", "2a", 0.9818, 0, 0.4744], ["O", "2a", 0.2828, 0, 0.8747], ["O", "2a", 1.0501, 0, 0.2674], ["O", "4b", 0.075, 0.4246, 1.0183], ["O", "4b", 0.2474, 0.2484, 0.2722], ["O", "4b", 0.2476, 0.2493, 0.7328], ["O", "4b", 0.4477, 0.4249, 0.5736]], "relaxed_in": "r²SCAN", "starting_structure": "a calculated one from the Materials Project"}, "ground_state": {"method": "r²SCAN", "program": "dft", "energy_above_hull_meV_per_atom": 0, "magnetic_order": "none"}, "notes_on_the_results": {"notes": ["The bands have a gap of 2.39 eV, against a gap of 2.37 eV without spin–orbit coupling.", "Within 0.3 eV of their top, the valence bands have maxima at the zone-boundary point k = (0, 0, 0.5) (one valley). Here k is in the reciprocal axes of the conventional cell. Valleys with a barrier of under 15 meV between them count as one.", "The remaining notes are on the crystal's structure and ground state.", "The crystal's relaxation moved far from the starting structure.", "Learned potentials relaxed some other structures of this formula and put them higher, and DFT didn't calculate them, so one may still be lower.", "Without spin–orbit coupling, a wide gap in r²SCAN of an oxide of Bi is typically within about 10% of the measured edge of absorption."]}, "run_times": {"this_property": ["r²SCAN+SOC single point with band energies, 2 runs (16 atoms, 36 k-points): 31 s (bands at 53 k-points) and 54 s (bands at 116 k-points) on 16 vCPUs.", "BoltzTraP2, band interpolation and Boltzmann transport (16 atoms, 16 bands, 129 irreducible k-points): 4 s on 4 vCPUs (AMD EPYC).", "BoltzTraP2, band interpolation and search for valleys (16 atoms, 16 bands, 129 irreducible k-points): 2 s on 4 vCPUs (AMD EPYC).", "Together these used 23 vCPU-minutes."]}}